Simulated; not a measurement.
{"formula": "K2BiNpS4", "space_group": "P2/m", "property": "altermagnetism and spin splitting", "method": {"name": "r²SCAN+rVV10", "program": "dft", "known_error": "Its classing of a given order agreed with a second analysis for all 137 antiferromagnets in our tests, so it is as sure as the calculated order and structure."}, "notes": ["The values leave out spin–orbit coupling.", "The remaining notes are on the crystal's structure and ground state.", "A partly filled 5f shell has several states in r²SCAN, and a calculation can end in one that is up to 0.1 eV per atom above the lowest, with another gap and another ranking of the magnetic orders.", "The moments on neptunium are the spins alone, without the orbital moment, which opposes the spin and is usually as large or larger. The real moments on neptunium, and their order, may be quite different, or they may vanish.", "r²SCAN puts the filled 5f levels of neptunium too high and the empty ones too low, so the real gap may be much wider than r²SCAN's.", "The ground state's two gaps alone don't show whether spin–orbit coupling has inverted the bands.", "With spin–orbit coupling a gap in r²SCAN+rVV10 is usually too narrow, unless the bands are inverted, so it needn't be nearer the real one than the gap without.", "r²SCAN+rVV10 can choose the wrong magnetic order, or give one to a crystal that really has none."], "values": {"is_altermagnet": false, "largest_spin_moment_within_a_sphere_μB": 3.67}, "structure": {"cell": {"a": 7.167, "b": 4.136, "c": 7.661, "beta": 108.08}, "sites": [["K", "1a", 0, 0, 0], ["K", "1e", 0.5, 0.5, 0], ["Bi", "1f", 0, 0.5, 0.5], ["Np", "1g", 0.5, 0, 0.5], ["S", "2m", 0.2392, 0, 0.7118], ["S", "2n", 0.2652, 0.5, 0.2894]], "relaxed_in": "r²SCAN+rVV10", "starting_structure": "a calculated one from the Alexandria database"}, "ground_state": {"method": "r²SCAN+rVV10", "program": "dft", "energy_above_hull_meV_per_atom": 0, "magnetic_order": "antiferromagnetic"}, "notes_on_the_results": {"notes": ["In the calculated order, spins are parallel out to 4.14 Å, and opposed in all of the Np–Np pairs at 7.17 Å and in none at 7.66 Å. The real crystal's pattern can be another.", "It isn't an altermagnet, since a translation takes one spin's atoms to the other's, which makes the two spins' bands the same at every k-point. None of the orders that were searched is one."]}}